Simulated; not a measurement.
{"formula": "BaZrSe3", "space_group": "P6_3/mmc", "property": "phonon-limited electrical resistivity", "method": {"name": "An attempt at harmonic phonons and their coupling to the electrons by linear response in r²SCAN, without spin–orbit coupling", "program": "dft", "known_error": "In our tests, several metals that have been made had an imaginary phonon in PBEsol, and of the 48 that didn't, three had one in r²SCAN."}, "notes": ["The second relaxation and the linear response have no dispersion forces.", "The remaining notes are on the crystal's structure and ground state.", "A real form can lie above another if it is made at high pressure or temperature. DFT can also misrank two forms, as r²SCAN puts rutile above anatase, and hcp Co above bcc."], "caution": "The crystal's structure or ground state is in some doubt; see the notes after the results.", "structure": {"cell": {"a": 7.161, "c": 6.389}, "sites": [["Ba", "2c", "1/3", "2/3", 0.25], ["Zr", "2a", 0, 0, 0], ["Se", "6h", 0.8268, 0.6536, 0.25]], "relaxed_in": "r²SCAN+rVV10", "starting_structure": "a calculated one from the Materials Project"}, "values": {"resistivity_300K_microohm_cm": null}, "ground_state": {"method": "r²SCAN+rVV10", "program": "dft", "energy_above_hull_meV_per_atom": 76, "magnetic_order": "none"}, "notes_on_the_results": {"notes": ["No value is given. In r²SCAN it has an imaginary harmonic phonon, of 4.9i meV at Γ. The crystal may distort, or be held by its atoms' own motion, or the functional may be wrong. A mode this small can also come from too few k-points. Over the two modes of that frequency, Zr has 79% of the atoms' mean square displacement and Se 21%. That displacement is 79% in the plane of a and b and 21% along c. Of the mean square motion between Zr and its nearest neighbours (Se), 14% is along the bonds and the rest across them. For the linear response, the crystal was first relaxed again in r²SCAN, where its volume is 2.2% larger.", "The remaining notes are on the crystal's structure and ground state.", "The crystal lies 76 meV per atom above another structure of this formula, one from the Materials Project in space group Pnma.", "The ground state's bands, in r²SCAN+rVV10, touch or overlap only slightly, and that functional can close a real gap."]}, "run_times": {"this_property": ["r²SCAN single point, 3 runs (10 atoms): from 5 s (4×4×4 k-mesh) to 13 s (392 k-points) on 4 vCPUs (Intel Xeon), summing to 29 s.", "r²SCAN relaxation (10 atoms, 80 k-points, 6 steps): 12 s on 4 vCPUs (Intel Xeon).", "r²SCAN DFPT electron–phonon coupling with its ground state, Boltzmann resistivity and Eliashberg equations, stopped early after an imaginary phonon (10 atoms, 6×6×6 k-mesh, 2×2×2 q-mesh): 3.5 min on 60 vCPUs (Intel Xeon).", "Together these used 3.5 vCPU-hours."]}}